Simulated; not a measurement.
{"formula": "Fr2AmF6", "space_group": "P-3m1", "property": "band gap", "method": {"name": "HSE06, without phonons or spin–orbit coupling", "program": "our DFT code", "known_error": "We have no test on such magnets, and in our tests on four magnetic dioxides of actinides HSE06 missed the measured gap by 0.3 eV on average."}, "notes": ["The least direct gap is taken within one spin.", "With americium this gap may depend on the code: in our one test, of its diiodide, VASP's was 0.4 eV narrower than our DFT code's.", "HSE06's band edges were sought on its k-mesh, at points where the ground state's bands lie at or near their edges, and where its own levels pointed to a narrower gap. So a place that symmetry doesn't fix is usually taken from those bands, and is only rough.", "Spin–orbit coupling, which is left out, splits a partly filled f shell, and may change this gap markedly.", "Coordinates of k are in the reciprocal axes of the conventional cell.", "The remaining notes are on the crystal's structure and ground state.", "Nearly all the compounds of Am and Fr from which the hull is built are copies of like elements' compounds, so a missing competing phase is likelier than usual.", "A partly filled 5f shell has several states in r²SCAN, and a calculation can end in one that is up to 0.1 eV per atom above the lowest, with another gap and another ranking of the magnetic orders. In our tests against measurement, r²SCAN bound trivalent americium too weakly, by about 0.8 eV for each Am atom, and tetravalent by 0.4. So it can make americium divalent where it really isn't.", "The ground state's moments on americium are the spins alone, without the orbital moments that spin–orbit coupling brings. In trivalent americium, the usual kind, the orbital moment cancels the spin, so americium may really have no moment.", "r²SCAN puts the filled 5f levels of americium too high and the empty ones too low, so the real gap may be much wider than r²SCAN's, as it was by 1.5 to 2 eV in our tests of three dioxides.", "r²SCAN can choose the wrong magnetic order, or give one to a crystal that really has none."], "caution": "The crystal's structure or ground state is in some doubt; see the notes after the results.", "values": {"band_gap_eV": 3.44, "gap_type": "indirect, but nearly direct", "valence_top_at": "Γ", "conduction_bottom_at": "M", "least_direct_gap_eV": 3.47, "least_direct_gap_at": "near k = (0.19, 0.19, 0)", "band_gap_with_spin_orbit_eV": null}, "structure": {"cell": {"a": 6.727, "c": 4.988}, "sites": [["Fr", "2d", "1/3", "2/3", 0.2959], ["Am", "1a", 0, 0, 0], ["F", "6i", 0.1573, 0.8427, 0.7743]], "relaxed_in": "r²SCAN", "starting_structure": "a guess, made by putting other elements into another crystal's structure, with its cell estimated from like compounds, by learned potentials and a fit to DFT's volumes"}, "ground_state": {"method": "r²SCAN", "program": "our DFT code", "energy_above_hull_meV_per_atom": 0, "band_gap_eV": 1.28, "band_gap_with_spin_orbit_eV": 1.24, "magnetic_order": "ferromagnetic", "kind_of_order_is_decided_in_this_method": false}, "notes_on_the_results": {"notes": ["Both edges belong to the majority spin.", "HSE06 with spin–orbit coupling isn't set up here for magnets. The change that the coupling makes in r²SCAN would leave a gap of 3.40 eV, but what it does to this partly filled shell there needn't hold in HSE06.", "The remaining notes are on the crystal's structure and ground state.", "The magnetic order is undecided, since the lowest states are too close to rank with confidence.", "A distortion to a lower symmetry strains the crystal by up to 1.2% and shifts atoms by up to 0.07 Å, which is averaged out in the structure that is given."]}, "run_times": {"this_property": ["Our DFT code, HSE06 single point with band energies, 2 runs (9 atoms, 48 k-points, bands at 3 k-points, spin-polarised): 6.5 to 12 min each on 16 vCPUs (Intel Xeon).", "Our DFT code, PBEsol+U single point, 2 runs (9 atoms, 18 k-points, spin-polarised): 15 to 21 s each on 4 vCPUs (Intel Xeon).", "Our DFT code, PBEsol+U search for the lowest filling of the orbitals (9 atoms, 18 k-points, spin-polarised, light settings): 35 s on 4 vCPUs (Intel Xeon).", "Together these used 5.0 vCPU-hours."]}}